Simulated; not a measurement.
{"formula": "Co2(PO4)(OH)", "space_group": "Pnnm", "property": "magnetic ground state among collinear orders", "method": {"name": "r²SCAN+U (U = 2.3 eV on Co)", "program": "dft", "known_error": "On oxides and halides with a U in our tests, it told rightly whether a magnet has a net moment or is an antiferromagnet in 158 of 184, missed measured ordered moments by 0.3 μB on average, and gave an order to 10 of 11 that really have none. Its competing phases and elements may have used one too. Put on one zero, their energies agreed within 0.13 meV per atom in nine of ten, but about one magnetic run in fifty ended in another state."}, "notes": ["The moments are spins alone, and a site's is that within a sphere whose radius is about 0.4 of its atom's shortest bond.", "A label such as Co1 counts that element's sites, in the structure's order.", "In our tests on oxides, the gap in r²SCAN with a U missed measured ones by 0.5 eV on average, and was about as often too wide as too narrow."], "caution": "Some of these results are doubtful; see the notes after them.", "values": {"magnetic_order": "antiferromagnetic", "kind_of_order_is_decided_in_this_method": true, "net_moment_μB_per_formula_unit": 0.0, "site_moments_μB": {"Co1": [2.6, -2.6], "Co2": [2.58, -2.58], "O1": [0.06, -0.06], "O3": [0.05, -0.05], "O4": [0.04, -0.04]}, "list_of_orders": [{"order": "the ground state's order (spins opposed in none of the Co1–Co1 pairs at 2.94 Å, none at 3.04 Å, none of the Co2–Co2 pairs at 3.12 Å, none of the Co1–Co2 pairs at 3.46 Å and all at 3.61 Å)", "energy_meV_per_magnetic_atom": -14.0}, {"order": "spins opposed in none of the Co1–Co1 pairs at 2.94 Å, all at 3.04 Å, none of the Co2–Co2 pairs at 3.12 Å, half of the Co1–Co2 pairs at 3.46 Å and all at 3.61 Å", "energy_meV_per_magnetic_atom": -10.3}, {"order": "spins opposed in none of the Co1–Co1 pairs at 2.94 Å, all at 3.04 Å, all of the Co2–Co2 pairs at 3.12 Å, half of the Co1–Co2 pairs at 3.46 Å and all at 3.61 Å", "energy_meV_per_magnetic_atom": -10.3}, {"order": "spins opposed in all of the Co1–Co1 pairs at 2.94 Å, none at 3.04 Å, none of the Co2–Co2 pairs at 3.12 Å, none of the Co1–Co2 pairs at 3.46 Å and half at 3.61 Å", "energy_meV_per_magnetic_atom": -4.7}, {"order": "parallel spins", "energy_meV_per_magnetic_atom": 0}]}, "structure": {"cell": {"a": 8.111, "b": 8.336, "c": 5.983}, "sites": [["Co", "4e", 0, 0, 0.2458], ["Co", "4g", 0.1398, 0.3712, 0], ["H", "4g", 0.2263, 0.0833, 0], ["P", "4g", 0.2472, 0.7418, 0], ["O", "4g", 0.1088, 0.6139, 0], ["O", "4g", 0.1154, 0.1251, 0], ["O", "4g", 0.4119, 0.6479, 0], ["O", "8h", 0.2312, 0.849, 0.2091]], "relaxed_in": "r²SCAN+U (U = 2.3 eV on Co)", "starting_structure": "a calculated one from the Materials Project"}, "ground_state": {"method": "r²SCAN+U", "program": "dft", "energy_above_hull_meV_per_atom": 0}, "notes_on_the_results": {"notes": ["By their coarse meshes of k-points, the list's energies can be several meV off.", "Spins are parallel out to 3.46 Å, and opposed in all of the Co1–Co2 pairs at 3.61 Å. The spins form alternating (100) layers, 1.1 to 1.8 Å apart.", "This is the lowest state found from 44 collinear starts. The list's distances and energies, per Co, are from rougher runs with fewer k-points, on the structure relaxed from parallel spins. With the full k-points, and relaxed only where that promised a gain, this state lies 14.0 meV per Co below parallel spins. Relaxing this order promised next to no gain, so its structure is the one to which the parallel start relaxed. The list leaves out further states, from −10.1 up.", "The electrons with a U may settle in several states, and this is the lowest that a search found in this cell."]}}